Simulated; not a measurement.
{"title": "Electromigration barriers: the Si vacancy on LaSi2(112)", "crystal": {"formula": "LaSi2", "structure": "ThSi2 type", "space group": "I4_1/amd (141)", "r²SCAN conventional cell's edges in Å, and its angles": [4.376, 4.376, 13.696, 90.0, 90.0, 90.0]}, "face": "An ideal cut, bare and relaxed, with no search for a reconstruction or segregation. It has Si outermost. Of this plane's 3 ideal cuts it's the lowest in r²SCAN, at the exact composition. Of the 5 densest lattice planes that were compared, this has the lowest r²SCAN surface energy, as the mean of a cut's two sides. Those cuts are all between whole layers. A face with only part of its top layer wasn't among them, and can be lower.", "method": "Plane-wave PAW DFT, in a periodic slab of 96 atoms, 9.4 Å thick, with its lowest layers held, about 15 Å of vacuum and a dipole correction, at the perfect crystal's lattice at 0 K, with no spin–orbit coupling or zero-point energy. The learned potential PET-MAD proposed the starting structures, and gives none of the values. Structures and vibrations are r²SCAN's, without spin, with 0.25 eV of Gaussian smearing and k-points about 0.22 Å⁻¹ apart. Energies are single points on an interpolated mesh that is twice as fine, extrapolated from 0.15 eV of smearing to none, each with a search for lower electronic and magnetic states at 0.42 Å⁻¹. PBEsol and RPBE take those structures, scaled to their own volumes of the crystal. The smooth cutoff's middle is 360 eV in r²SCAN and 360 eV in the others. The vibrations of the saddle of hop 2 were run separately, in 6 minutes on an H100, and aren't among its listed runs.", "lab_check": "This method missed its lab check. The main method differed from 11 measured barriers of a metal's own adatom, on faces of Al, Cu, Ir, Rh and W, by 22% on average (9 too high), and gave no value for 1 more. Our limit for passing is 20%. Vacancies, formation energies and compounds' faces are unchecked.", "our_tests": "In r²SCAN, on pure metals, larger slabs moved 47 defects' easiest barriers on average by 5% of their mean size (0.29 eV at most, and 8 by over 10%), their formation energies by 10% (0.22 eV, and 22), and 39 activation energies by 4% (0.28 eV, and 7). Denser k-points moved barriers and activation energies by under 1% on average, and δD's prefactor by up to twofold. Compounds' faces weren't tested so. A search can miss a lower form or route. ", "about": "As this defect travels it carries 1 Si atom the other way. A migration barrier is the highest saddle of the lowest route found on which the defect advances without end, over the lowest form that has the same atoms, which needn't lie on that route. How much it carries depends on its number too, so the activation energy adds its formation energy, with atoms taken from or given to the bulk. That is an effective energy at 300 °C, with the chemical potentials that the bulk's single defects set at the exact composition. δD is its number per area in equilibrium, with its vibrations' entropy, times its diffusion coefficient and an atom's volume, on a terrace with no steps or thermal expansion. Neither δD nor the activation energy is given where it forms for under 0.15 eV in this slab, since a face with so cheap a defect wouldn't stay as it was cut. Rates are from classical harmonic transition-state theory, with the forms in equilibrium with each other, and are poor for barriers under about 0.15 eV. All methods use r²SCAN's vibrations of all the free atoms, in which any mode under 0.6 THz counts as that, but for a saddle's unstable one. Diffusion is that of a walk on the listed hops. A hop with no prefactor of its own takes that of r²SCAN's limiting one, and a form with no vibrations of its own takes the entropy of r²SCAN's lowest. The walk's count of parallel paths can be threefold off. The temperatures stand for a working chip, an accelerated test and the hottest step in making its wiring, at zero pressure. The current's force isn't calculated here. Lengths are in Å, volumes in Å³, charges in e and moments in μB. Bader charges are rough, and are left out where the program found their basins unstable.", "search": {"about": "The potential tried hops of near atoms of either element into an empty site, and of two in a chain where one alone fell back. The defect had to stay within about 5 Å across, with at most three further misplaced atoms or empty sites, and no deeper than 1.6 Å. It sought no saddle over 7 eV. r²SCAN screened the likely hops by single points, and refined the lowest routes by climbing-image elastic bands.", "on the potential": {"forms": 15, "elastic bands": 33}, "in r²SCAN": {"single points": 8, "relaxations": 4, "elastic bands": 7}}, "supercell": [[12.3783, -7.5146, 0.0], [12.3783, 7.5146, 0.0], [0.0, 0.0, 24.0]], "top layers of the clean face, in r²SCAN": {"Si": {"mean Bader charge": -0.7}, "La": {"mean Bader charge": 1.48}}, "forms, with energies over each method's lowest": [{"form": 1, "energy, eV": {"r²SCAN": 0.0, "PBEsol": 0.0, "RPBE": 0.0}, "in r²SCAN": {"parts": [{"part": "Si vacancy", "site's depth under the top": 0.0, "neighbours": {"Si": "1 at 2.29, 1 at 2.44", "La": "1 at 3.19, 1 at 3.40"}, "neighbours in the perfect cell": {"Si": "1 at 2.32, 1 at 2.41", "La": "1 at 3.14, 1 at 3.27"}, "neighbours' mean Bader charges": {"Si": -0.85, "La": 1.43}}], "structure": {"elements, in order": "Si32La16Si31La16", "positions": [[15.4729, -4.7554, 6.5], [13.9256, -0.9981, 6.5], [13.9256, -6.3849, 7.4616], [15.4729, -2.6276, 7.4616], [12.3783, -6.0298, 9.32], [17.0202, -2.2725, 9.32], [17.0202, -0.1446, 10.2816], [12.3783, -3.9019, 10.2816], [9.2837, 2.7592, 6.5], [20.1147, -0.9981, 6.5], [7.7364, 1.1297, 7.4616], [9.2837, 4.887, 7.4616], [6.1891, 1.4848, 9.32], [10.831, 5.2421, 9.32], [23.2093, -0.1446, 10.2816], [6.1891, 3.6127, 10.2816], [15.4729, 2.7592, 6.5], [13.9256, 6.5165, 6.5], [13.9256, 1.1297, 7.4616], [15.4729, 4.887, 7.4616], [12.3783, 1.4848, 9.32], [4.6419, -2.2725, 9.32], [4.6419, -0.1446, 10.2816], [12.3783, 3.6127, 10.2816], [9.2837, -4.7554, 6.5], [7.7364, -0.9981, 6.5], [20.1147, 1.1297, 7.4616], [9.2837, -2.6276, 7.4616], [18.5674, 1.4848, 9.32], [10.831, -2.2725, 9.32], [10.831, -0.1446, 10.2816], [18.5674, 3.6127, 10.2816], [12.3783, -3.6915, 6.9808], [4.6419, 0.0658, 6.9808], [15.4729, -4.9659, 9.8008], [13.9256, -1.2086, 9.8008], [18.5674, -3.6915, 6.9808], [10.831, 0.0658, 6.9808], [9.2837, 2.5487, 9.8008], [20.1147, -1.2086, 9.8008], [12.3783, 3.8231, 6.9808], [17.0202, 0.0658, 6.9808], [15.4729, 2.5487, 9.8008], [13.9256, 6.306, 9.8008], [6.1891, -3.6915, 6.9808], [23.2093, 0.0658, 6.9808], [9.2837, -4.9659, 9.8008], [7.7364, -1.2086, 9.8008], [3.0481, 0.18, 12.1635], [13.9547, -3.5678, 12.1664], [13.8963, -1.4394, 13.165], [15.5379, -5.1973, 13.1105], [12.4397, -1.0454, 15.1101], [4.5163, 2.7692, 15.0384], [12.3901, -6.4055, 15.9222], [9.2536, 0.2026, 12.1767], [7.7652, 3.9719, 12.1621], [20.0504, -1.3936, 13.107], [9.3612, 2.3497, 13.1084], [18.5523, -0.9897, 15.0101], [10.7867, 2.7175, 15.0647], [10.7701, 4.8873, 15.8963], [6.1647, 1.1899, 15.8159], [15.4465, 0.2078, 12.1601], [13.9493, 3.9497, 12.1695], [13.838, 6.0878, 13.1238], [15.5529, 2.3427, 13.126], [12.3885, 6.4654, 15.0684], [17.0063, 2.7423, 15.0776], [4.608, -2.6067, 15.9078], [12.4202, 1.1372, 15.9072], [21.6369, 0.212, 12.1764], [7.7681, -3.5449, 12.1695], [7.6505, -1.4024, 13.1221], [9.3593, -5.1617, 13.1225], [6.2269, -1.0284, 15.1054], [10.8024, -4.7913, 15.0653], [10.7885, -2.6167, 15.9048], [18.6318, 1.1679, 15.8697], [12.3574, -6.2348, 12.5972], [17.0357, -2.477, 12.6342], [3.0738, 0.0611, 15.3511], [13.8292, -3.7633, 15.3219], [6.1575, 1.3003, 12.6018], [10.8388, 5.0434, 12.601], [9.2574, 0.0758, 15.3604], [7.7408, 3.8407, 15.3023], [12.3767, 1.272, 12.6105], [4.6526, -2.466, 12.6072], [15.5114, 0.1374, 15.3068], [13.937, 3.8225, 15.3597], [18.5607, 1.3034, 12.5998], [10.854, -2.4655, 12.6092], [21.6336, 0.0793, 15.3565], [7.7567, -3.6611, 15.3626]]}}}, {"form": 2, "energy, eV": {"r²SCAN": 0.21, "PBEsol": 0.37, "RPBE": 0.24}, "in r²SCAN": {"parts": [{"part": "Si vacancy", "site's depth under the top": 2.8}]}}, {"form": 3, "energy, eV": {"r²SCAN": 0.83, "PBEsol": 0.94, "RPBE": 0.82}, "in r²SCAN": {"parts": [{"part": "Si vacancy", "site's depth under the top": 0.8}]}}, {"form": 4, "energy, eV": {"r²SCAN": 1.17, "PBEsol": 1.15, "RPBE": 0.99}, "in r²SCAN": {"parts": [{"part": "Si vacancy", "site's depth under the top": 2.8}, {"part": "Si vacancy", "site's depth under the top": 0.0}, {"part": "Si adatom", "height over the top": 1.05, "straight beneath": "Si, 2.4 down", "neighbours": {"Si": "1 at 2.43, 2 at 2.45"}}], "the parts' distances from each other": [4.36, 4.06, 4.81]}}], "hops, with energies likewise": [{"hop": 1, "from form": 3, "to form": 2, "moves": ["Si goes 2.38 Å, from Si's site to Si's site"], "saddle, eV": {"r²SCAN": 1.18, "PBEsol": 1.07, "RPBE": 1.03}}, {"hop": 2, "from form": 1, "to form": 3, "moves": ["Si goes 2.35 Å, from Si's site to Si's site"], "saddle, eV": {"r²SCAN": 1.22, "PBEsol": 1.0, "RPBE": 1.04}, "r²SCAN Vineyard prefactor from form 1, THz": 49.0}, {"hop": 3, "from form": 3, "to form": 1, "moves": ["Si goes 2.2 Å, from Si's site to Si's site"], "saddle, eV": {"r²SCAN": 1.3, "PBEsol": 1.09, "RPBE": 1.14}, "r²SCAN Vineyard prefactor from form 1, THz": 77.0}, {"hop": 4, "from form": 1, "to form": 4, "moves": ["Si goes 2.04 Å, from Si's site to Si's site", "Si goes 1.86 Å, from Si's site to off the sites"], "saddle, eV": {"r²SCAN": 1.4, "PBEsol": 1.31, "RPBE": 1.19}}, {"hop": 5, "from form": 2, "to form": 4, "moves": ["Si goes 4.71 Å, from Si's site to off the sites"], "saddle, eV": {"r²SCAN": 3.4, "PBEsol": 3.5, "RPBE": 3.1}, "r²SCAN Vineyard prefactor from form 1, THz": 55.0}], "directions": {"along [-110]": {"the hops in one period of r²SCAN's route, each in some orientation and sense": [5, 4, 2, 1], "limiting hop": {"r²SCAN": 5, "PBEsol": 5, "RPBE": 5}, "migration barrier, eV": {"r²SCAN": 3.4, "PBEsol": 3.5, "RPBE": 3.1, "spread": "0.40 eV, or 12% of their mean size"}, "activation energy, with its formation, eV": {"r²SCAN": 4.36, "PBEsol": 4.52, "RPBE": 3.96, "spread": "0.56 eV, or 13% of their mean size"}, "rates": {"r²SCAN unstable mode, i THz": 4.4, "r²SCAN Vineyard prefactor from form 1, in the fixed cell, THz": 55.0, "log10 of the passages over one such saddle each way, per second, over the number of defects in the lowest form": {"100 °C": {"r²SCAN": -32.2, "PBEsol": -33.5, "RPBE": -28.1, "spread": 5.4}, "300 °C": {"r²SCAN": -16.2, "PBEsol": -17.0, "RPBE": -13.5, "spread": 3.5}, "400 °C": {"r²SCAN": -11.7, "PBEsol": -12.4, "RPBE": -9.5, "spread": 2.9}}}, "log10 of the defect's own diffusion coefficient at 300 °C, in cm²/s": {"r²SCAN": -30.6, "PBEsol": -31.4, "RPBE": -27.9}, "log10 of δD, in cm³/s": {"100 °C": {"r²SCAN": -67.5, "PBEsol": -69.1, "RPBE": -62.0, "spread": 7.1}, "300 °C": {"r²SCAN": -47.0, "PBEsol": -47.9, "RPBE": -43.4, "spread": 4.5}, "400 °C": {"r²SCAN": -41.3, "PBEsol": -41.9, "RPBE": -38.2, "spread": 3.7}}, "limiting saddle, in r²SCAN": {"moving atoms": [{"element": "Si", "off the straight line": 0.53, "neighbours": {"La": "1 at 2.78, 1 at 2.83", "Si": "1 at 3.24, 1 at 3.66"}, "Bader charge": -0.65}], "structure": {"elements, in order": "Si32La16Si31La16", "positions": [[15.4729, -4.7554, 6.5], [13.9256, -0.9981, 6.5], [13.9256, -6.3849, 7.4616], [15.4729, -2.6276, 7.4616], [12.3783, -6.0298, 9.32], [17.0202, -2.2725, 9.32], [17.0202, -0.1446, 10.2816], [12.3783, -3.9019, 10.2816], [9.2837, 2.7592, 6.5], [20.1147, -0.9981, 6.5], [7.7364, 1.1297, 7.4616], [9.2837, 4.887, 7.4616], [6.1891, 1.4848, 9.32], [10.831, 5.2421, 9.32], [23.2093, -0.1446, 10.2816], [6.1891, 3.6127, 10.2816], [15.4729, 2.7592, 6.5], [13.9256, 6.5165, 6.5], [13.9256, 1.1297, 7.4616], [15.4729, 4.887, 7.4616], [12.3783, 1.4848, 9.32], [4.6419, -2.2725, 9.32], [4.6419, -0.1446, 10.2816], [12.3783, 3.6127, 10.2816], [9.2837, -4.7554, 6.5], [7.7364, -0.9981, 6.5], [20.1147, 1.1297, 7.4616], [9.2837, -2.6276, 7.4616], [18.5674, 1.4848, 9.32], [10.831, -2.2725, 9.32], [10.831, -0.1446, 10.2816], [18.5674, 3.6127, 10.2816], [12.3783, -3.6915, 6.9808], [4.6419, 0.0658, 6.9808], [15.4729, -4.9659, 9.8008], [13.9256, -1.2086, 9.8008], [18.5674, -3.6915, 6.9808], [10.831, 0.0658, 6.9808], [9.2837, 2.5487, 9.8008], [20.1147, -1.2086, 9.8008], [12.3783, 3.8231, 6.9808], [17.0202, 0.0658, 6.9808], [15.4729, 2.5487, 9.8008], [13.9256, 6.306, 9.8008], [6.1891, -3.6915, 6.9808], [23.2093, 0.0658, 6.9808], [9.2837, -4.9659, 9.8008], [7.7364, -1.2086, 9.8008], [3.0552, 0.1773, 12.1568], [13.9267, -3.4799, 12.1196], [12.451, -1.0389, 15.1789], [15.4729, -5.1656, 13.0085], [4.452, 2.8531, 14.9549], [15.0572, -2.0571, 16.8118], [12.2846, -6.4442, 15.9305], [9.2569, 0.2249, 12.1878], [7.7456, 3.9973, 12.1559], [20.0319, -1.3673, 13.1015], [9.3439, 2.3719, 13.115], [18.509, -0.9511, 15.0144], [10.7693, 2.7181, 15.0815], [10.7266, 4.8898, 15.8881], [6.0873, 1.2682, 15.7762], [15.4484, 0.264, 12.1513], [13.9333, 3.9772, 12.1664], [13.8244, 6.1173, 13.115], [15.5675, 2.4287, 13.068], [12.3364, 6.4588, 15.0528], [17.0238, 2.8488, 15.0176], [4.593, -2.5259, 15.8845], [12.4031, 1.1848, 15.9127], [21.6257, 0.2235, 12.1813], [7.7719, -3.5174, 12.1714], [7.6478, -1.371, 13.1197], [9.3294, -5.1437, 13.1109], [6.2155, -0.9528, 15.1157], [10.6861, -4.7803, 15.1006], [10.6989, -2.565, 15.8759], [18.6217, 1.2316, 15.8114], [12.3372, -6.2121, 12.5855], [17.0029, -2.4449, 12.6499], [3.0471, 0.1246, 15.3446], [13.6709, -3.8429, 15.193], [6.14, 1.3247, 12.5884], [10.8227, 5.0499, 12.5909], [9.2156, 0.106, 15.3875], [7.6965, 3.8826, 15.2917], [12.3834, 1.2958, 12.6194], [4.6707, -2.4158, 12.5955], [15.4602, 0.2908, 15.2889], [13.9189, 3.8586, 15.354], [18.5671, 1.3458, 12.5815], [10.8238, -2.4607, 12.6146], [21.5856, 0.0851, 15.3677], [7.7288, -3.606, 15.3749]]}}}, "across [-110]": {"the hops in one period of r²SCAN's route, each in some orientation and sense": [3, 2, 3, 2], "limiting hop": {"r²SCAN": 3, "PBEsol": 3, "RPBE": 3}, "migration barrier, eV": {"r²SCAN": 1.3, "PBEsol": 1.09, "RPBE": 1.14, "spread": "0.21 eV, or 18% of their mean size"}, "activation energy, with its formation, eV": {"r²SCAN": 2.27, "PBEsol": 2.12, "RPBE": 2.0, "spread": "0.27 eV, or 13% of their mean size"}, "rates": {"r²SCAN unstable mode, i THz": 5.2, "r²SCAN Vineyard prefactor from form 1, in the fixed cell, THz": 77.0, "log10 of the passages over one such saddle each way, per second, over the number of defects in the lowest form": {"100 °C": {"r²SCAN": -3.7, "PBEsol": -0.9, "RPBE": -1.5, "spread": 2.8}, "300 °C": {"r²SCAN": 2.4, "PBEsol": 4.3, "RPBE": 3.9, "spread": 1.9}, "400 °C": {"r²SCAN": 4.1, "PBEsol": 5.7, "RPBE": 5.4, "spread": 1.6}}}, "log10 of the defect's own diffusion coefficient at 300 °C, in cm²/s": {"r²SCAN": -12.5, "PBEsol": -10.7, "RPBE": -11.1}, "log10 of δD, in cm³/s": {"100 °C": {"r²SCAN": -39.5, "PBEsol": -36.9, "RPBE": -35.9, "spread": 3.6}, "300 °C": {"r²SCAN": -28.9, "PBEsol": -27.1, "RPBE": -26.5, "spread": 2.4}, "400 °C": {"r²SCAN": -26.0, "PBEsol": -24.4, "RPBE": -23.9, "spread": 2.1}}, "limiting saddle, in r²SCAN": {"moving atoms": [{"element": "Si", "off the straight line": 0.13, "neighbours": {"Si": "1 at 2.74, 1 at 2.90, 1 at 3.18", "La": "1 at 3.01, 1 at 3.12, 1 at 3.21"}, "Bader charge": -0.82}], "structure": {"elements, in order": "Si32La16Si31La16", "positions": [[15.4729, -4.7554, 6.5], [13.9256, -0.9981, 6.5], [13.9256, -6.3849, 7.4616], [15.4729, -2.6276, 7.4616], [12.3783, -6.0298, 9.32], [17.0202, -2.2725, 9.32], [17.0202, -0.1446, 10.2816], [12.3783, -3.9019, 10.2816], [9.2837, 2.7592, 6.5], [20.1147, -0.9981, 6.5], [7.7364, 1.1297, 7.4616], [9.2837, 4.887, 7.4616], [6.1891, 1.4848, 9.32], [10.831, 5.2421, 9.32], [23.2093, -0.1446, 10.2816], [6.1891, 3.6127, 10.2816], [15.4729, 2.7592, 6.5], [13.9256, 6.5165, 6.5], [13.9256, 1.1297, 7.4616], [15.4729, 4.887, 7.4616], [12.3783, 1.4848, 9.32], [4.6419, -2.2725, 9.32], [4.6419, -0.1446, 10.2816], [12.3783, 3.6127, 10.2816], [9.2837, -4.7554, 6.5], [7.7364, -0.9981, 6.5], [20.1147, 1.1297, 7.4616], [9.2837, -2.6276, 7.4616], [18.5674, 1.4848, 9.32], [10.831, -2.2725, 9.32], [10.831, -0.1446, 10.2816], [18.5674, 3.6127, 10.2816], [12.3783, -3.6915, 6.9808], [4.6419, 0.0658, 6.9808], [15.4729, -4.9659, 9.8008], [13.9256, -1.2086, 9.8008], [18.5674, -3.6915, 6.9808], [10.831, 0.0658, 6.9808], [9.2837, 2.5487, 9.8008], [20.1147, -1.2086, 9.8008], [12.3783, 3.8231, 6.9808], [17.0202, 0.0658, 6.9808], [15.4729, 2.5487, 9.8008], [13.9256, 6.306, 9.8008], [6.1891, -3.6915, 6.9808], [23.2093, 0.0658, 6.9808], [9.2837, -4.9659, 9.8008], [7.7364, -1.2086, 9.8008], [3.0715, 0.1985, 12.1782], [13.9646, -3.4973, 12.1984], [13.7816, -1.3369, 13.3012], [15.5105, -5.1607, 13.1132], [4.5833, 2.7159, 15.057], [17.0005, -2.6423, 15.909], [12.4258, -6.3726, 15.8585], [9.239, 0.2109, 12.1622], [7.7862, 3.9254, 12.1892], [20.052, -1.44, 13.1154], [9.3939, 2.3246, 13.1769], [18.6317, -1.0589, 15.0745], [10.971, 2.5553, 15.0855], [10.8041, 4.8032, 15.8407], [6.1986, 1.1264, 15.8849], [15.4231, 0.1728, 12.1978], [13.9748, 3.9736, 12.1548], [13.8477, 6.094, 13.1326], [15.5655, 2.331, 13.111], [12.408, 6.4388, 15.1054], [17.0007, 2.707, 15.0697], [4.5832, -2.6386, 15.893], [12.3609, 0.2061, 15.3012], [21.6374, 0.1947, 12.18], [7.7748, -3.5686, 12.1833], [7.6509, -1.4252, 13.1163], [9.3854, -5.1772, 13.1362], [6.2123, -1.0579, 15.0795], [10.763, -4.7918, 15.1407], [10.883, -2.5641, 15.7808], [18.6395, 1.1217, 15.8929], [12.3742, -6.2193, 12.6017], [17.039, -2.4801, 12.6042], [3.0682, 0.0634, 15.3625], [13.8905, -3.6396, 15.3552], [6.162, 1.2775, 12.6017], [10.853, 5.0307, 12.6087], [9.2447, 0.018, 15.3639], [7.7763, 3.7971, 15.3705], [12.3712, 1.3266, 12.5105], [4.6528, -2.4817, 12.6039], [15.5632, 0.0504, 15.3651], [13.9255, 3.7954, 15.3127], [18.568, 1.2753, 12.5988], [10.8693, -2.4397, 12.6476], [21.6682, 0.0226, 15.3579], [7.772, -3.6962, 15.3772]]}}}}, "for reference, copper's vacancy on (111), calculated alike": {"migration barrier, eV": {"r²SCAN": 0.74, "PBEsol": 0.75, "RPBE": 0.63}, "activation energy, with its formation, eV": {"r²SCAN": 1.61, "PBEsol": 1.68, "RPBE": 1.35}}, "doubts": ["Some of these results are doubtful; see the notes after them."], "notes_on_the_results": {"doubts": ["The potential's search left paths untried or unsettled that might be lower along [-110].", "In r²SCAN the Si adatom on (112) forms for under 0.15 eV, so in equilibrium this face wouldn't stay as it was cut."]}, "run_times": ["r²SCAN relaxation of the crystal, and its stresses in each functional, in the DFT code (6 atoms): 198 s on 16 vCPUs (AMD EPYC).", "r²SCAN relaxation of the clean face in the DFT code (24 atoms): 14 s on 16 vCPUs (AMD EPYC).", "r²SCAN relaxation (96 atoms): 48 s on 16 vCPUs (Intel Xeon 6975P-C).", "r²SCAN single point, with a search for lower electronic states, in the DFT code, 10 runs (95 to 96 atoms): 235 to 1,196 s each on 16 vCPUs (AMD EPYC 9755, Intel Xeon, Intel Xeon 6975P-C).", "PBEsol single point, with a search for lower electronic states, in the DFT code, 10 runs (95 to 96 atoms): 121 to 347 s each on 16 vCPUs (AMD EPYC, AMD EPYC 9755, Intel Xeon, Intel Xeon 6975P-C).", "RPBE single point, with a search for lower electronic states, in the DFT code, 10 runs (95 to 96 atoms): 133 to 719 s each on 16 vCPUs (AMD EPYC 9755, Intel Xeon, Intel Xeon 6975P-C).", "r²SCAN vibrations in the DFT code (96 atoms): 1,863 s on 16 vCPUs (Intel Xeon).", "search for forms and paths on a learned potential (95 atoms): 1,043 s on 16 vCPUs (AMD EPYC).", "r²SCAN single points on proposed structures in the DFT code, 2 runs (95 atoms): 11 to 16 s each on one H100.", "r²SCAN relaxation, 4 runs (95 atoms): 11 to 17 s each on one H100.", "r²SCAN climbing-image elastic band in the DFT code, 7 runs (95 atoms): 26 to 52 s each on one H100.", "r²SCAN vibrations, for some of the atoms, in the DFT code, 9 runs (95 atoms): 116 to 136 s each on one H100."]}